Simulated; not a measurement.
{"formula": "Ga4As3P", "space_group": "P-43m", "property": "relaxed structure and formation energy", "method": {"name": "r²SCAN", "program": "our DFT code", "known_error": "On compounds other than oxides and halides in our tests, it missed measured formation enthalpies by 0.06 eV per atom and volumes by 1.6% on average. Its competing phases and elements may have used one too. Put on one zero, their energies agreed within 0.13 meV per atom in nine of ten, but about one magnetic run in fifty ended in another state."}, "notes": ["A learned potential took the relaxation's first steps, and DFT finished it. No distortion of lower symmetry was looked for, except any that an order of spins or orbitals brings, so the crystal may be unstable against one.", "The hull is built from a list of measured and predicted phases of these elements, in the same method. Most of those were relaxed by a learned potential and then loosely by DFT, which in a few left the potential's cell as it was.", "Our list of phases has no other structure of this formula, so none was compared.", "The gap in r²SCAN is typically 20 to 30% too narrow, by our tests."], "structure": {"cell": {"a": 5.611}, "sites": [["Ga", "4e", 0.2457, 0.2457, 0.2457], ["As", "3c", 0, 0.5, 0.5], ["P", "1a", 0, 0, 0]], "relaxed_in": "r²SCAN", "before_relaxation": {"source": "an ordered model of a disordered alloy, made by putting other elements into a structure from the Materials Project or the Crystallography Open Database and relaxing it with the learned potential PET-OMat", "space_group": "P-43m", "cell": {"a": 5.693}, "sites": [["Ga", "4e", 0.2452, 0.2452, 0.2452], ["As", "3c", 0, 0.5, 0.5], ["P", "1a", 0, 0, 0]]}}, "values": {"formation_energy_eV_per_atom": -0.466, "energy_above_hull_meV_per_atom": 5, "cohesive_energy_eV_per_atom": 3.39, "band_gap_eV": 1.28, "gap_is_direct": true, "least_direct_gap_eV": 1.28, "density_g_per_cm3": 5.03, "volume_Å3_per_atom": 22.08, "magnetic_order": "none", "dimensions_of_bonding": 3, "is_polar": false, "nearest_neighbours_Å": {"Ga–P": 2.39, "Ga–As": 2.44}, "neighbours": {"Ga": "1 P at 2.39 Å and 3 As at 2.44 Å [GaPAs₃ tetrahedron]", "As": "4 Ga at 2.44 Å", "P": "4 Ga at 2.39 Å"}, "shortest_distances_of_other_pairs_Å": {"Ga–Ga": 3.9}, "lowest_mixture_of_other_formulas": [{"formula": "GaAs", "space_group": "F-43m", "share_of_atoms": 0.75, "formation_energy_eV_per_atom": -0.454, "structure_is_from": "the Materials Project"}, {"formula": "GaP", "space_group": "F-43m", "share_of_atoms": 0.25, "formation_energy_eV_per_atom": -0.526, "structure_is_from": "the Materials Project"}], "energy_above_that_mixture_meV_per_atom": 5}, "measured": ["Measured on Ga4As3P (alloy, F-43m): band gap 1.72 eV (film, photoluminescence)."], "repeats": [{"of": "relaxation and ground state", "report": ["VASP relaxed Ga₄As₃P again in r²SCAN, from our DFT code's structure but with its own starting spins, with VASP's own PAW files and energies of the elements. Our DFT code's values are in brackets.", "It has space group P-43m, with a = 5.614 Å (5.611 Å), and no atom shifted by more than 0.001 Å within the cell.", "Formation energy: −0.462 eV per atom (−0.466).", "Volume: 22.11 Å³ per atom (22.08).", "Gap: 1.23 eV (1.28)."], "run_times": {"this_calculation": ["The learned potential PET-OMat, finite-difference Hessian to precondition DFT's relaxation (8 atoms): 8 s on 4 vCPUs (Intel Xeon)."]}}], "notes_on_the_results": {"notes": ["The formation energy is relative to α-Ga, black As (not its usual form) and black P (measured enthalpies start from red P or else from white P, which lies higher).", "No moments survive from a start with parallel spins.", "The band gap is direct, at Γ."]}, "run_times": {"relaxation_and_ground_state": ["The learned potential PET-MAD, first guess at the structure, which DFT may not use (8 atoms): 15 s on 4 vCPUs (AMD EPYC).", "Our DFT code, r²SCAN single point, 2 runs (8 atoms): 12 s (256 k-points) and 14 s (54 k-points, spin-polarised) on 4 vCPUs (Intel Xeon Platinum 8259CL).", "Our DFT code, r²SCAN relaxation (8 atoms, 54 k-points, 4 steps): 5 s on 4 vCPUs (AMD EPYC 9R45).", "Our DFT code, r²SCAN single point with band energies, 2 runs (8 atoms, 54 k-points): 11 s (bands at 8 k-points) and 24 s (bands at 36 k-points) on 4 vCPUs (Intel Xeon).", "Together these used 5.4 vCPU-minutes."]}}